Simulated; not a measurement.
{"formula": "Ni3Pt2", "space_group": "P2_1/m", "property": "band gap", "method": {"name": "HSE06, without phonons or spin–orbit coupling", "program": "dft", "known_error": "In our tests HSE06 closed several narrow gaps, of up to 0.3 eV, and an optical one of 0.75 eV. A zero can also be false where the real crystal has a lower symmetry."}, "notes": ["The remaining notes are on the crystal's structure and ground state.", "r²SCAN can give a metal moments that are too large, or that the real one lacks, and can choose the wrong order."], "caution": "The crystal's structure or ground state is in some doubt; see the notes after the results.", "structure": {"cell": {"a": 4.544, "b": 2.661, "c": 10.737, "beta": 97.63}, "sites": [["Ni", "2e", 0.0458, 0.25, 0.4105], ["Ni", "2e", 0.4468, 0.25, 0.5915], ["Ni", "2e", 0.6513, 0.25, 0.2153], ["Pt", "2e", 0.2514, 0.25, 0.9982], ["Pt", "2e", 0.8465, 0.25, 0.7797]], "relaxed_in": "r²SCAN", "starting_structure": "a calculated one from the Alexandria database"}, "values": {"band_gap_eV": 0.0}, "ground_state": {"method": "r²SCAN", "program": "dft", "energy_above_hull_meV_per_atom": 94, "band_gap_eV": 0.0, "band_gap_with_spin_orbit_eV": 0.0, "magnetic_order": "ferromagnetic", "kind_of_order_is_decided_in_this_method": false}, "notes_on_the_results": {"notes": ["Neither spin has a gap at the Fermi level in HSE06.", "The remaining notes are on the crystal's structure and ground state.", "Another structure of this formula, one from Alexandria in space group P-1, lies 55 meV per atom below the crystal.", "The magnetic order is undecided, since the lowest states are too close to rank with confidence."]}, "run_times": {"this_property": ["HSE06 single point with band energies (10 atoms, 120 k-points, bands at 12 k-points, spin-polarised): 93 s on 16 vCPUs (Intel Xeon).", "HSE06 single point (10 atoms, 120 k-points, spin-polarised): 99 s on 16 vCPUs (Intel Xeon).", "Together these used 51 vCPU-minutes."]}}